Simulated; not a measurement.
{"formula": "Al4TiO8", "space_group": "C2/m", "property": "band gap", "method": {"name": "HSE06, without phonons or spin–orbit coupling, but for the values that name the coupling", "program": "dft", "known_error": "In our tests on 35 oxides of early transition metals to which it gave over 4 eV, HSE06's gap was always wider than the measured one, mostly an edge of absorption, by 1.0 eV on average."}, "notes": ["HSE06's band edges were sought on its k-mesh, at points where the ground state's bands lie at or near their edges, and where its own levels pointed to a narrower gap. So a place that symmetry doesn't fix is usually taken from those bands, and is only rough.", "Coordinates of k are in the reciprocal axes of the conventional cell."], "structure": {"cell": {"a": 11.724, "b": 2.934, "c": 9.248, "beta": 123.82}, "sites": [["Al", "4i", 0.238, 0, 0.6323], ["Al", "4i", 0.4631, 0, 0.2892], ["Ti", "2a", 0, 0, 0], ["O", "4i", 0.1048, 0, 0.6846], ["O", "4i", 0.1702, 0, 0.226], ["O", "4i", 0.3564, 0, 0.5435], ["O", "4i", 0.439, 0, 0.0834]], "relaxed_in": "r²SCAN", "starting_structure": "a calculated one, made by putting other elements into a structure from the Materials Project or the Crystallography Open Database and relaxing it with the learned potential PET-OMat"}, "values": {"band_gap_eV": 4.17, "gap_type": "indirect, but nearly direct", "valence_top_at": "near k = (0.56, 0, −0.18)", "conduction_bottom_at": "zone-boundary point k = (1, 0, 0)", "least_direct_gap_eV": 4.19, "least_direct_gap_at": "near k = (0.59, 0, −0.21)", "band_gap_with_spin_orbit_eV": 4.16}, "ground_state": {"method": "r²SCAN", "program": "dft", "energy_above_hull_meV_per_atom": 21, "band_gap_eV": 2.91, "magnetic_order": "none"}, "notes_on_the_results": {"notes": ["The gap with spin–orbit coupling is HSE06's, less the 0.01 eV that the coupling takes from the gap in r²SCAN on this structure."]}, "run_times": {"this_property": ["HSE06 single point with band energies (13 atoms, 108 k-points, bands at 3 k-points): 37 s on 16 vCPUs (AMD EPYC).", "r²SCAN+SOC single point with band energies (13 atoms, 80 k-points, with a search for the band edges): 86 s on 16 vCPUs (Intel Xeon).", "Together these used 33 vCPU-minutes.", "Of these, the runs added for a study of the band edges with spin–orbit coupling used 23 vCPU-minutes."]}}